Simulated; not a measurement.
{"formula": "InUS4", "space_group": "P2/m", "property": "magnetic ground state among collinear orders", "method": {"name": "r²SCAN+rVV10", "program": "dft", "known_error": "On compounds of Ce, Yb and the actinides in our tests, it told rightly whether a magnet has a net moment or is an antiferromagnet in 29 of 41, and gave moments to 30 of 43 that have no magnetic order. Its competing phases and elements may have used any of our builds. Put on one zero, their energies agreed within 0.13 meV per atom in nine of ten, but about one magnetic run in fifty ended in another state."}, "notes": ["The moments are spins alone, and a site's is that within a sphere whose radius is about 0.4 of its atom's shortest bond.", "A label such as S2 counts that element's sites, in the structure's order.", "The values with spin–orbit coupling rest on a further run, with no atom moved and the spins started along c. All the others leave it out. A small change in an actinide's spin doesn't show that the coupling matters little.", "A partly filled 5f shell has several states in r²SCAN, and a calculation can end in one that is up to 0.1 eV per atom above the lowest, with another gap and another ranking of the magnetic orders.", "The moments on uranium are the spins alone, without the orbital moment, which opposes the spin and is usually as large or larger. The real moments on uranium, and their order, may be quite different, or they may vanish.", "r²SCAN puts the filled 5f levels of uranium too high and the empty ones too low, so the real gap may be much wider than r²SCAN's.", "With spin–orbit coupling a gap in r²SCAN+rVV10 is usually too narrow, so it needn't be nearer the real one than the gap without."], "caution": "Some of these results are doubtful; see the notes after them.", "values": {"magnetic_order": "antiferromagnetic", "kind_of_order_is_decided_in_this_method": true, "net_moment_μB_per_formula_unit": 0.0, "site_moments_μB": {"U": [1.21, -1.21], "S2": [0.06, -0.06]}, "with_spin_orbit": {"sizes_of_spin_moments_μB": {"U": 1.1}}, "without_it_on_the_same_k_points": {"sizes_of_spin_moments_μB": {"U": 1.21}}, "list_of_orders": [{"order": "the ground state's order (spins opposed in all of the U–U pairs at 3.91 Å, all at 5.93 Å and none at 6.43 Å)", "energy_meV_per_magnetic_atom": -7.8}, {"order": "spins opposed in all of the U–U pairs at 3.91 Å, none at 5.93 Å and none at 6.43 Å", "energy_meV_per_magnetic_atom": -7.1}, {"order": "spins opposed in all of the U–U pairs at 3.91 Å, none at 5.93 Å and all at 6.43 Å", "energy_meV_per_magnetic_atom": -5.4}, {"order": "spins opposed in all of the U–U pairs at 3.91 Å, all at 5.93 Å and all at 6.43 Å", "energy_meV_per_magnetic_atom": -4.7}, {"order": "parallel spins", "energy_meV_per_magnetic_atom": 0}]}, "structure": {"cell": {"a": 6.428, "b": 3.912, "c": 5.927, "beta": 92.59}, "sites": [["In", "1a", 0, 0, 0], ["U", "1e", 0.5, 0.5, 0], ["S", "2m", 0.3418, 0, 0.7491], ["S", "2n", 0.1705, 0.5, 0.2421]], "relaxed_in": "r²SCAN+rVV10", "starting_structure": "a calculated one from the Alexandria database"}, "ground_state": {"method": "r²SCAN+rVV10", "program": "dft", "energy_above_hull_meV_per_atom": 98}, "notes_on_the_results": {"notes": ["By their coarse meshes of k-points, the list's energies can be several meV off.", "Spins are opposed in all of the U–U pairs at 3.91 Å. The spins form alternating (011) layers, 3.3 Å apart.", "This is the lowest state found from 13 collinear starts. The list's distances and energies, per U, are from rougher runs with fewer k-points, on the structure relaxed from parallel spins. With the full k-points, and relaxed only where that promised a gain, this state lies 7.8 meV per U below parallel spins. Relaxing this order promised next to no gain, so its structure is the one to which the parallel start relaxed. The list leaves out further states, from −1.1 up."]}}